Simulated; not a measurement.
{"formula": "Na4MgSi2Se6", "space_group": "C2", "property": "second-order optical susceptibility", "method": {"name": "r²SCAN perturbation theory to third order, for the electrons at low frequency with the ions held", "program": "The DFT code, with our own scripts for the figures over directions", "known_error": "In our tests on 17 crystals with gaps over 1.5 eV in r²SCAN, a main entry was typically 15% from the one measured with infrared light and at worst 3 times it, in NaNO₂, and small entries were far rougher."}, "notes": ["The response has local fields but no excitons, and keeps r²SCAN's own gap, which is about 3.4 eV on its k-mesh, though a mesh can miss the band edges.", "d is half of χ⁽²⁾, in Voigt's notation with x along a, y along b and z normal to both. Symmetry, and Kleinman's at low frequency, gives the entries that aren't listed, and all change sign in the inverted crystal.", "A powder's d is Kurtz and Perry's root mean square over orientations, which ignores phase matching. The largest d is a size, without its sign.", "The remaining notes are on the crystal's structure and ground state.", "The gap in r²SCAN is typically 20 to 30% too narrow, by our tests."], "structure": {"cell": {"a": 7.655, "b": 11.856, "c": 7.052, "beta": 106.79}, "sites": [["Na", "2a", 0, 0, 0], ["Na", "2a", 0, 0.3125, 0], ["Na", "2a", 0, 0.6369, 0], ["Na", "2b", 0, 0.4664, 0.5], ["Mg", "2b", 0, 0.8257, 0.5], ["Si", "4c", 0.1584, 0.1507, 0.5543], ["Se", "4c", 0.2298, 0.9856, 0.7305], ["Se", "4c", 0.2313, 0.8041, 0.2553], ["Se", "4c", 0.2355, 0.6598, 0.7153]], "relaxed_in": "r²SCAN", "starting_structure": "a calculated one from the Materials Project"}, "values": {"powder_d_pm_per_V": 1.44, "largest_d_with_pump_and_harmonic_polarised_alike_pm_per_V": 3.03, "light_polarised_for_that_d": "along b", "d_pm_per_V": {"d22": -3.03, "d23": 1.54, "d16": 0.13, "d14": 0.1}, "refractive_indices_for_light_polarised": {"at θ = 23° from z and φ = 0° from x": 2.104, "at θ = 67° from z and φ = 180° from x": 2.163, "along b": 2.232}, "miller_ratio_pm_per_V": 0.029}, "ground_state": {"method": "r²SCAN", "program": "dft", "energy_above_hull_meV_per_atom": 0, "magnetic_order": "none"}, "notes_on_the_results": {"notes": ["Miller's ratio is the powder's d over the cube of the mean linear susceptibility. The run bounds its own numerical error at 0.01 pm/V in an entry of d."]}, "run_times": {"this_property": ["r²SCAN DFPT Raman tensors and χ⁽²⁾ with their ground state (13 atoms, 3×3×3 k-mesh, 5×5×5 k-mesh for the density and further k-points of its own for the field's response): 4.1 min on 16 vCPUs (Intel Xeon)."]}}